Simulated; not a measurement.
{"formula": "Bi2NiPtO6", "space_group": "R3", "property": "surface energy and band edges", "of": {"face": "(0 1 -1 2)", "terminations": ["2 O, with NiPt at 0.16 Å beneath it as cut", "2 O, with 2 Bi at 0.22 Å beneath it as cut"]}, "method": {"name": "r²SCAN+U (U = 2.4 eV on Ni) on a slab", "program": "dft"}, "notes": ["The cut breaks 6.3 Bi–O (2.43 to 2.44 Å), 3.2 Ni–O (2.04 Å) and 3.2 Pt–O (2.04 Å) bonds per nm², for the two new faces together.", "The slab's two sides differ, so its energy and stress are their means, and any pair of numbers is in the order of the terminations.", "With a U, the d or f electrons at a face may have several states, and no other was sought.", "The slab is bare and stoichiometric. A learned potential (PET-OMat) chose its cut.", "The values leave out spin–orbit coupling.", "The remaining notes are on the crystal's structure and ground state.", "In our tests on oxides of divalent Mn or Ni, the gap in r²SCAN with a U was mostly too narrow, by up to 1.8 eV.", "r²SCAN+U can choose the wrong magnetic order, or give one to a crystal that really has none."], "caution": "Some of these results are doubtful; see the notes after them.", "structure": {"cell": {"a": 5.645, "c": 13.647}, "sites": [["Bi", "3a", 0, 0, 0], ["Bi", "3a", 0, 0, 0.4953], ["Ni", "3a", 0, 0, 0.2259], ["Pt", "3a", 0, 0, 0.7185], ["O", "9b", 0.097, 0.3536, 0.791], ["O", "9b", 0.0997, 0.7386, 0.2922]], "relaxed_in": "r²SCAN+U (U = 2.4 eV on Ni)", "starting_structure": "a calculated one from the Alexandria database", "slab": {"atoms": 100, "thickness_A": 19.9, "surface_cell": {"a": 5.6, "b": 11.29, "gamma": 90.0}}}, "values": {"mean_surface_energy_J_per_m2": null, "ionisation_energy_eV": null, "electron_affinity_eV": null}, "ground_state": {"method": "r²SCAN+U", "program": "dft", "energy_above_hull_meV_per_atom": 49, "magnetic_order": "antiferromagnetic"}, "notes_on_the_results": {"notes": ["As cut, the slab has an electric field inside, from a polar cut or from charge that passes between its sides, and it wasn't relaxed. Another termination of this face needn't have one. Such a field tilts a slab's levels, and makes its energy depend on its thickness. So its figures are unreliable, and none is given as a value."], "on_the_method": {"known_error": "None applies, since it gives no value."}}, "run_times": {"this_property": ["The learned potential PET-OMat, first guess at the structure, which DFT may not use (20 atoms): 11 s on 4 vCPUs (AMD EPYC).", "The learned potential PET-OMat, screening and relaxations of candidate slabs, 8 runs: from 9 s (at most 96 atoms) to 5.8 min (at most 196 atoms, 4 faces) on 16 vCPUs (AMD EPYC), summing to 19 min.", "r²SCAN+U single point, 29 runs (spin-polarised): from 13 s (20 atoms, 56 k-points) to 30 min (60 atoms, 100 k-points, cell with vacuum) on 16 vCPUs, summing to 3.6 h.", "r²SCAN+U single point, 7 runs (spin-polarised, cell with vacuum): from 18 min to 29 min (both of those: 100 atoms, 60 k-points) on 32 vCPUs (Intel Xeon), summing to 2.6 h.", "r²SCAN+U relaxation in a fixed cell, 5 runs (spin-polarised, cell with vacuum): from 1.8 min (100 atoms, 4 k-points, 6 steps) to 25 min (100 atoms, 28 k-points, 11 steps) on 16 vCPUs, summing to 56 min.", "r²SCAN+U relaxation in a fixed cell (160 atoms, 16 k-points, spin-polarised, cell with vacuum, 6 steps): 20 min on 32 vCPUs (Intel Xeon).", "r²SCAN+U single point with band energies (160 atoms, 30 k-points, bands at 14 k-points, spin-polarised, cell with vacuum): 29 min on 32 vCPUs (Intel Xeon).", "r²SCAN+U single point with band energies (20 atoms, 32 k-points, bands at 1 k-point, spin-polarised): 15 s on 16 vCPUs (Intel Xeon).", "HSE06 single point, 2 runs (spin-polarised): 53 s (20 atoms, 32 k-points) and 24 min (60 atoms, 12 k-points, cell with vacuum) on 16 vCPUs.", "HSE06 single point, out of memory (100 atoms, 6 k-points, spin-polarised, cell with vacuum): 69 s on 16 vCPUs (Intel Xeon).", "Together these used 195 vCPU-hours.", "These runs were for 8 cuts of its faces together."]}}